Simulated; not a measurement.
{"formula": "SrAlSn3", "space_group": "C2/m", "property": "electric field gradients and quadrupole couplings", "method": {"name": "r²SCAN", "program": "dft", "known_error": "In our tests on 74 crystals, 83 quadrupole couplings of various elements lay typically 10% from the measured ones, and within 25% four times in five, though small ones can be far off."}, "notes": ["The gradients are for atoms at rest. Vzz is the tensor's principal value of largest size. A coupling is the size of eQVzz/h, for the isotope's tabulated quadrupole moment Q (Stone, IAEA, INDC(NDS)-0833, 2021). A site's number counts its element's sites in the structure's order.", "Spin–orbit coupling is left out, which can move the gradients at and beside Sn. In our tests it moved some heavy elements' by next to nothing, and Bi's in Bi₂Se₃ by over half.", "The remaining notes are on the crystal's structure and ground state.", "r²SCAN puts grey tin, the reference for Sn, about 0.1 eV per atom too far below white tin, the metal (against the real difference in Mehl et al., arXiv:2010.07168). So a metal's formation energy can be about 0.1 eV too high for each Sn atom, as our fit to measured intermetallics also finds, with a wide scatter. That changes its energy above the hull only where elemental Sn is a competing phase."], "caution": "Some of these results are doubtful; see the notes after them.", "structure": {"cell": {"a": 16.898, "b": 5.325, "c": 6.727, "beta": 111.55}, "sites": [["Sr", "4i", 0.1481, 0, 0.2688], ["Al", "4i", 0.4927, 0, 0.1903], ["Sn", "4i", 0.0514, 0, 0.7283], ["Sn", "4i", 0.2354, 0, 0.8446], ["Sn", "4i", 0.3695, 0, 0.4019]], "relaxed_in": "r²SCAN", "starting_structure": "a calculated one from the Alexandria database"}, "values": {"sites": {"Sr": {"Vzz_1e21_V_per_m2": 1.51, "asymmetry": 0.86, "isotope": "87Sr", "quadrupole_coupling_size_MHz": 11.1, "highest_NQR_line_MHz": 1.74}, "Al": {"Vzz_1e21_V_per_m2": -1.59, "asymmetry": 0.12, "Vzz_axis": "towards a neighbouring Al", "isotope": "27Al", "quadrupole_coupling_size_MHz": 5.62, "highest_NQR_line_MHz": 1.68}, "Sn1": {"Vzz_1e21_V_per_m2": 6.16, "asymmetry": 0.49}, "Sn2": {"Vzz_1e21_V_per_m2": -15.8, "asymmetry": 0.16}, "Sn3": {"Vzz_1e21_V_per_m2": 9.55, "asymmetry": 0.39}}}, "ground_state": {"method": "r²SCAN", "program": "dft", "energy_above_hull_meV_per_atom": 134, "magnetic_order": "none"}, "notes_on_the_results": {"notes": ["By Löwdin's projections, Al's p orbital along the axis of Vzz holds 0.76 electrons, and the two across it 0.68 each on average. These counts move charge from anions to cations, so they compare only between sites with like neighbours, and to about 0.03 electron. In our tests an imbalance of under 0.2 electron followed the gradient poorly.", "At Sr, Sn1, Sn2 and Sn3, a coarser mesh of k-points may change the gradient by up to a quarter, or by 0.04 × 10²¹ V/m² where it is small.", "Where the asymmetry is near 1, Vzz's sign and axis say little."]}, "run_times": {"this_property": ["r²SCAN single point with electric field gradients, 2 runs (10 atoms): 32 s (768 k-points) and 54 s (1,500 k-points) on 16 vCPUs (Intel Xeon).", "r²SCAN single point (10 atoms, 320 k-points): 21 s on 16 vCPUs (Intel Xeon).", "Together these used 29 vCPU-minutes."]}}